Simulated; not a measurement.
{"formula": "Ba2GaSe4", "space_group": "P2_1/c", "property": "relaxed structure and ground state", "method": {"name": "revPBE", "program": "dft", "in_general": "The crystal is relaxed with density functional theory in a plane-wave PAW code, using revPBE, a GGA functional, with spin. DFT starts from a learned potential's guess (PET-MAD or PET-OMat) where that lies near the starting structure, and from the starting structure too where the guess goes far. A few collinear magnetic orders are tried wherever a moment survives, and the relaxation keeps the starting symmetry unless such an order lowers it. All this is at 0 K, for perfectly ordered crystals, without zero-point energy, spin–orbit coupling, a Hubbard U or long-range dispersion forces."}, "values": {"volume_Å3_per_atom": 32.98, "density_g_per_cm3": 4.75, "formation_energy_eV_per_atom": -1.412, "band_gap_eV": 1.23, "least_direct_gap_eV": 1.23, "magnetic_order": "none"}, "structure": {"cell": {"a": 13.516, "b": 6.597, "c": 21.363, "beta": 104.2}, "sites": [["Ba", "4e", 0.0314, 0.2323, 0.1872], ["Ba", "4e", 0.1198, 0.2393, 0.4611], ["Ba", "4e", 0.3572, 0.7456, 0.453], ["Ba", "4e", 0.3928, 0.2305, 0.2828], ["Ga", "4e", 0.1972, 0.6861, 0.598], ["Ga", "4e", 0.3847, 0.1784, 0.5982], ["Se", "4e", 0.0793, 0.7283, 0.161], ["Se", "4e", 0.1147, 0.7362, 0.482], ["Se", "4e", 0.1859, 0.0514, 0.3248], ["Se", "4e", 0.1873, 0.082, 0.8227], ["Se", "4e", 0.2289, 0.183, 0.1246], ["Se", "4e", 0.3736, 0.6909, 0.1149], ["Se", "4e", 0.3832, 0.2468, 0.4871], ["Se", "4e", 0.4591, 0.7353, 0.3227]], "relaxed_in": "revPBE", "starting_structure": "a calculated one from the Materials Project", "before_relaxation": {"space_group": "P2_1/c", "cell": {"a": 13.436, "b": 6.541, "c": 21.035, "beta": 104.29}, "sites": [["Ba", "4e", 0.0275, 0.2315, 0.1876], ["Ba", "4e", 0.1184, 0.2372, 0.462], ["Ba", "4e", 0.3542, 0.7432, 0.4515], ["Ba", "4e", 0.3932, 0.235, 0.2838], ["Ga", "4e", 0.1965, 0.6831, 0.5998], ["Ga", "4e", 0.3849, 0.1769, 0.5982], ["Se", "4e", 0.0793, 0.7272, 0.1644], ["Se", "4e", 0.1108, 0.735, 0.4827], ["Se", "4e", 0.1867, 0.0503, 0.3258], ["Se", "4e", 0.1879, 0.0802, 0.8251], ["Se", "4e", 0.2286, 0.1868, 0.1258], ["Se", "4e", 0.3726, 0.693, 0.1157], ["Se", "4e", 0.3837, 0.2453, 0.4857], ["Se", "4e", 0.4579, 0.7362, 0.3218]]}}, "notes_on_the_results": {"notes": ["Relaxed Ba₂GaSe₄: space group P2_1/c, 56 atoms in the primitive cell, 32.98 Å³ per atom, 4.75 g/cm³", "Neighbours: Ba1 has 9 Se at 3.28 to 3.89 Å. Ba2 has 8 Se at 3.26 to 3.67 Å. Ba3 has 8 Se at 3.37 to 3.82 Å [BaSe₈ triangular dodecahedron]. Ba4 has 7 Se at 3.34 to 3.57 Å. Ga1 and Ga2 have 4 Se at 2.39 to 2.51 Å [GaSe₄ tetrahedron, angles 100 to 126°]. Se1 has 1 Ga at 2.39 Å and 4 Ba (3 at 3.26 to 3.46 and 1 at 3.89 Å). Se2 has 1 Ga at 2.48 Å and 5 Ba at 3.31 to 3.67 Å. Se3 and Se4 have 1 Se at 2.42 Å and 5 Ba at 3.34 to 3.82 Å. Se5 has 2 Ga at 2.48 and 2.51 Å (114° apart) and 3 Ba (1 at 3.28, 1 at 3.48 and 1 at 3.57 Å). Se6 has 2 Ga at 2.46 and 2.47 Å (113° apart) and 2 Ba at 3.38 and 3.44 Å. Se7 and Se8 have 1 Ga at 2.41 to 2.43 Å and 4 Ba at 3.36 to 3.50 Å. The shortest Ba–Ga distance is 3.94 Å.", "Formation energy: −1.412 eV per atom, from bcc Ba (space group Im-3m), α-Ga (space group Cmce) and trigonal Se (space group P3_121).", "Magnetism: no moments survive from a start with parallel spins.", "Band gap (revPBE): 1.23 eV, direct, at the zone-boundary point k = (0, 0.5, 0). Here k is in the reciprocal axes of the conventional cell."]}, "run_times": {"this_calculation": ["The learned potential PET-MAD, first guess at the structure, which DFT may not use (56 atoms): 14 s on 4 vCPUs (AMD EPYC).", "revPBE single point, 2 runs (56 atoms): 38 s (24 k-points) and 49 s (8 k-points, spin-polarised) on 16 vCPUs.", "revPBE relaxation (56 atoms, 8 k-points, 6 steps): 2.8 min on 16 vCPUs (Intel Xeon).", "revPBE single point with band energies, 2 runs (56 atoms, 6 k-points): 1.7 min (bands at 42 k-points) and 1.8 min (bands at 38 k-points) on 16 vCPUs (Intel Xeon).", "Together these used 2.1 vCPU-hours."]}}